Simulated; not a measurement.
{"formula": "InSb2O4Br", "space_group": "P4/mmm", "property": "refractive index and optical absorption", "method": {"name": "r²SCAN by independent particles, moved to HSE06's gap, without excitons, local fields, phonons or spin–orbit coupling", "program": "dft", "known_error": "In our tests on 54 crystals with direct gaps over 1.2 eV, it missed the refractive index measured below the gap by 3% on average, while Abbe numbers were about a quarter too high, and absorption near the edge was often only half the measured."}, "notes": ["If p, d or f levels of Sb form a band edge, spin–orbit coupling mixes them, which can shrink the spread between polarisations.", "The onsets share the error of HSE06's gap. In our tests on 31 oxides and halides of Zn, Cd, Ga, In, Ge, Sn or Sb, HSE06's gap was nearly always narrower than the measured one, by 0.55 eV on average.", "The remaining notes are on the crystal's structure and ground state.", "The gap of an oxide of Zn, Cd, In or tetravalent Sn in r²SCAN is often half the real one."], "caution": "Some of these results are doubtful; see the notes after them.", "structure": {"cell": {"a": 3.737, "c": 9.077}, "sites": [["In", "1a", 0, 0, 0], ["Sb", "2h", 0.5, 0.5, 0.2646], ["O", "4i", 0, 0.5, 0.1473], ["Br", "1b", 0, 0, 0.5]], "relaxed_in": "r²SCAN", "starting_structure": "a calculated one, made by putting other elements into a structure from the Materials Project or the Crystallography Open Database and relaxing it with the learned potential PET-OMat"}, "values": {"refractive_index_at_long_wavelengths": 2.38, "electronic_permittivity": 5.67, "refractive_index_at_589_nm": 2.52, "refractive_index_at_589_nm_by_polarisation": {"across c": 2.55, "along c": 2.45}, "birefringence_at_long_wavelengths": 0.105, "birefringence_at_589_nm": 0.098, "abbe_number": null, "onset_of_direct_absorption_at_1_per_μm_eV": 2.65, "onset_above_band_gap_eV": 0.8, "onset_of_direct_absorption_at_10_per_μm_eV": 3.62, "direct_absorption_at_589_nm_per_μm": 0, "efficiency_of_an_ideal_solar_cell_0.5_μm_thick_by_direct_absorption_percent": 5.8}, "ground_state": {"method": "r²SCAN", "program": "dft", "energy_above_hull_meV_per_atom": 20, "magnetic_order": "none"}, "notes_on_the_results": {"notes": ["Every transition is moved up by 0.49 eV, which makes the least direct gap 2.58 eV, as in HSE06. The band gap in HSE06 is 1.85 eV, and without phonons nothing is absorbed between the two.", "The transition across r²SCAN's least direct gap, at Γ, is allowed: its Kane energy 2|p|²/m is 1.63 eV, as a mean over polarisations (0.00 across c and 4.9 along c).", "Some polarisation reaches 1 per μm at 2.59 eV, and at 3.18 eV all of them do, a spread of 0.59 eV. By axis, it is first reached at 3.18 eV across c and 2.59 eV along c.", "Up to 10 eV, the mean ε₂, smoothed by 0.1 eV, has peaks of 5.7 at 4.3 eV and 13 at 6.2 eV.", "The mean index rises by 0.1452 from 656 to 486 nm, for an Abbe number of 10.5, which doesn't count, since the crystal absorbs at or near those wavelengths.", "Sunlight (AM1.5G) offers 18.2 mA/cm² above the band gap of 1.85 eV, of which a film 500 nm thick on a mirror, with no reflection at its front, absorbs 4.2 by direct transitions. With only the radiative loss of a perfect absorber with that gap, a film's efficiency would be 5.8%. With so indirect a gap a real film also absorbs with a phonon's help, as silicon does, and could be far more efficient.", "Spin–orbit coupling, which is left out, narrows the least direct gap by 0.05 eV, and may move the onsets by as much."]}, "run_times": {"this_property": ["HSE06 single point with band energies (8 atoms, 147 k-points, bands at 3 k-points): 10 s on 16 vCPUs (Intel Xeon).", "r²SCAN single point with independent-particle optics (8 atoms, 128 k-points, 64 bands, k·p interpolation between the k-points): 22 s on 4 vCPUs (Intel Xeon).", "r²SCAN single point with independent-particle optics (8 atoms, 128 k-points, 1 k-point for the optics, 13 empty bands): 7 s on 4 vCPUs (Intel Xeon).", "Together these used 4.6 vCPU-minutes."]}}